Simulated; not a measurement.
{"material": "amorphous SiO₂/largely crystalline HfO₂ with an oxide layer of 75% Zr and 25% Ce", "family": "dipole layers between amorphous silica and largely crystalline hafnia", "design": {"dopant": "Ce", "codopant": "Zr", "share": 75}, "added_cations_1e14_per_cm2": {"Ce": 1.81, "Zr": 5.44}, "method": "Learned potentials made this structure. NEP89 quenched the two films, and PET-MAD relaxed them, and then, with every mass set to 25 u, melted the middle of the stack at 5000 K, held it at 3200 K for 4.5 ps, cooled it to 1400 K in 9 ps and then to 100 K, and relaxed it. r²SCAN in our DFT code at 500 eV (PAW, Γ point, dipole correction) then relaxed it for up to 12 steps, towards 0.12 eV/Å. Atoms tagged 0 stayed where the potentials put them, and those tagged 2 moved as one body. The undoped stacks' and crystalline oxides' values were calculated beforehand in our DFT code, with the same PAW files. A threshold shift is the vacuum step of a blank, which is the same stack with a layer of HfO₂, less this stack's.", "check_against_measurements": {"summary": "This method missed its check against measured shifts twice. At first, against the stack with no layer, only three of La, Al, Y, Mg and Sc had the right sign, where four were asked. The blank was brought in after that, and Ti, Ta, Sr and three lanthanides were tried, the last with Y standing in for them in the melt. Differences between layers were then 0.32 V off (root mean square), where 0.25 was allowed and predicting no change gives 0.44. Against the blank, ten of the 11 shifts were too negative, and two of the three measured as positive weren't reproduced. The most negative shift was about twice the largest reported for it, and for the four new elements with negative measured shifts, differences were no better than predicting none. So the check supports a large change's direction, and not its size. Most measured doses are unknown, and two values are inferred from abstracts. The other elements, and the gap, thickness and energy, are unchecked.", "properties": {"threshold shift": {"bar": "missed, with differences between layers 0.32 V off, where 0.25 was allowed and predicting no change gives 0.44, and two of three measured positive shifts not reproduced", "least_change_taken_as_resolved": "0.75 V"}}}, "limits": "There is no silicon channel, gate metal or fixed charge, and the layer was put at the interface by hand. The potentials have no explicit long-range electrostatics. PET-MAD's energies favour large dipoles more than r²SCAN's do, so it probably exaggerates differences between layers. The slab's free faces can set its gap. The melt's height is fixed by an assumed volume for each oxide, which the added thickness mostly repeats.", "zero_of_the_shifts": "The blank only adds HfO₂ to HfO₂, which should shift nothing, yet its vacuum step lies 0.26 ± 0.05 V from that of the stack with no layer, for an unknown cause. So the zero of these shifts is unsure by about that much, and those from the blank were mostly more negative than the measured ones.", "cells": 124, "threshold_shift_V": {"mean": -0.289, "standard_error": 0.06}, "added_thickness_angstrom": {"mean": 2.741, "standard_error": 0.024}, "slab_gap_r2SCAN_plus_HSE06_opening_eV": {"mean": 2.885, "standard_error": 0.052}, "energy_per_cation_from_crystalline_oxide_eV": {"mean": 0.394, "standard_error": 0.036}, "single_cells_shifts_V": [-0.01, -0.97, 0.37, -0.75, -1.38, 0.31, -0.33, -0.64, -0.84, -0.02, -0.93, -1.0, -1.5, -0.09, 0.12, -0.1, -0.74, 0.5, -0.86, -0.53, -0.4, 0.08, -1.17, -1.87, 0.58, -0.57, -0.23, 0.19, -0.16, 0.09, -2.07, -1.21, -0.66, -0.94, -0.08, -0.86, -1.19, 0.6, -1.37, -0.28, -0.86, -0.26, 0.72, 1.0, 0.33, 0.0, -0.53, 0.07, -0.64, -0.24, -0.62, 0.25, 0.06, -0.4, 0.03, -0.44, -1.48, -0.81, 0.4, 1.08, 0.66, -0.4, 0.03, -0.22, 0.15, -0.69, -0.54, -1.37, 0.62, -1.06, 0.12, 0.52, 0.26, -0.36, -2.0, -0.42, -0.57, 0.17, 0.22, -0.25, -0.4, -0.08, 0.58, 0.5, -1.44, -1.16, -0.24, 0.19, 0.47, -0.3, 0.1, -0.15, -0.4, -0.11, -0.27, 0.44, -1.27, 0.08, 1.37, -0.25, 0.36, 0.42, 0.8, -0.04, -0.35, -0.01, -0.85, -0.28, -0.22, -0.26, 0.1, -1.15, -1.74, -0.56, -1.32, 0.08, 0.1, -0.02, 0.82, 0.35, -0.73, -0.45, -0.28, 0.09], "report": "Means over 124 cells, each ± its standard error. Learned potentials melted, quenched and relaxed them, and r²SCAN relaxed their middles further.\nLeft out: 4 because the gap was under 0.2 eV.\nThreshold shift from the blank: −0.29 ± 0.06 V. Single cells scatter by 0.67 V, with quartiles of −0.70, −0.24 and +0.12 V.\nThat is a dipole of −0.11 ± 0.02 D for each added cation, counted positive where the hafnia's side is positive.\nFrom the stack with no layer, the shift would be −0.02 ± 0.07 V. The check against measurements didn't settle which zero is better.\nFormal ionic charges on the same atoms, with no electronic screening, would give −1.21 ± 0.34 V from the blank.\nIn 4 of the cells, HSE06 at fixed atoms moves the shift by −0.02 ± 0.02 V. That isn't included.\nNo measured shift was compared for Ce.\nNo measured shift was compared for Zr.\nCe: effective coordination number 4.8, with Ce–O bonds of 2.22 Å. Of its oxygens, 34% also bind Si and 51% Hf. Its depths have a standard deviation of 2.1 Å.\nZr: effective coordination number 5.2, with Zr–O bonds of 2.07 Å. Of its oxygens, 34% also bind Si and 56% Hf. Its depths have a standard deviation of 1.8 Å.\nAgainst the stack with no layer, Si–O–Si bridges change by −2.3 ± 0.2 a cell, and oxygens on just one Si by +4.7 ± 0.4. Against the blank, whose HfO₂ itself opens about two bridges, they change by −0.2 ± 0.2 and +0.6 ± 0.4.\nThickness added to the stack with no layer: +2.74 ± 0.02 Å. The melt was held 2.75 Å taller, by an assumed 37.9 Å³ for each added cation with its oxygen, so this thickness mostly repeats an input.\nGap of the whole slab: 2.89 ± 0.05 eV, against 5.11 in the blank. It is r²SCAN's mean of 1.41 eV, plus the 1.48 eV that HSE06 adds in 4 of the cells.\nIn r²SCAN the highest filled state lies 95% on O, with 39% in the two unmelted outer layers. In r²SCAN the lowest empty state lies 96% on Ce, with 0% in the two unmelted outer layers. A state's shares are as our DFT code divides it among the atoms, and another division would give other shares.\nEnergy to take in a cation from CeO₂ (space group 225, relaxed in r²SCAN in VASP) and ZrO₂ (space group 14, relaxed in r²SCAN in VASP): +0.39 ± 0.04 eV. It includes what the fast quench leaves in the glass.\nr²SCAN's root mean square force on the melted atoms was 0.21 eV/Å before it relaxed them. The largest force left in a cell has a median of 0.10 eV/Å, and is at most 3.58.", "run_times": ["melt and quench of 2 cells with the learned potential PET-MAD, 64 runs (168 atoms): 2,177 to 7,781 s each on 4 vCPUs (AMD EPYC, Intel Xeon).", "r²SCAN relaxation in our DFT code, 128 runs (168 atoms): 385 to 3,536 s each on 16 vCPUs (AMD EPYC, Intel Xeon).", "HSE06 single point in our DFT code, 4 runs (168 atoms): 550 to 2,776 s each on 16 vCPUs (AMD EPYC, Intel Xeon)."]}